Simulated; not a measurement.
{"material": "amorphous SiO₂/largely crystalline HfO₂ with an oxide layer of Ge, at 10.9×10¹⁴ cations/cm²", "family": "thinner and thicker dipole layers between amorphous silica and largely crystalline hafnia", "design": {"dopant": "Ge", "codopant": null, "share": 50, "cations": 12}, "added_cations_1e14_per_cm2": {"Ge": 10.88}, "method": "Learned potentials made this structure. NEP89 quenched the two films, and PET-MAD relaxed them, and then, with every mass set to 25 u, melted the middle of the stack at 5000 K, held it at 3200 K for 4.5 ps, cooled it to 1400 K in 9 ps and then to 100 K, and relaxed it. r²SCAN at 500 eV (PAW, Γ point, dipole correction) then relaxed it for up to 12 steps, towards 0.12 eV/Å. Atoms tagged 0 stayed where the potentials put them, and those tagged 2 moved as one body. The undoped stacks' and crystalline oxides' values were calculated beforehand in the DFT code, with the same PAW files. A threshold shift is the vacuum step of a blank, which is the same stack with a layer of HfO₂, less this stack's. The blank's layer has as many cations as this one. What HSE06 adds to the blank is taken from a blank with eight. No cell was tested for whether bonds still join the silica to the hafnia.", "check_against_measurements": "At this dose the method failed its check. With La, Al and Y, mean shifts from the blank were 0.37 V off, where predicting no shift gives 0.29, though the three came out in the measured order. From the stack with no layer, which wasn't the check's zero, they were 0.20 V off. The measured values were interpolated or scaled from other doses, and the other elements and quantities are unchecked at this one. No measured shift was compared for Ge.", "limits": "There is no silicon channel, gate metal or fixed charge, and the layer was put at the interface by hand. The potentials have no explicit long-range electrostatics. PET-MAD's energies favour large dipoles more than r²SCAN's do, so it probably exaggerates differences between layers. The slab's free faces can set its gap. The melt's height is fixed by an assumed volume for each oxide, which the added thickness mostly repeats.", "note": "This is one small glass. Its step scatters from glass to glass by 0.6 to 1.2 V, depending on the layer, so only the mean of many is a prediction. A state's shares are as the DFT code divides it among the atoms, and another division would give other shares.", "zero_of_the_shifts": "The blank only adds HfO₂ to HfO₂, which should shift nothing, yet its vacuum step lies 0.41 ± 0.05 V from that of the stack with no layer, for an unknown cause. So the zero of these shifts is unsure by about that much, and those from the blank were mostly more negative than the measured ones. This layer's mean shift is negative from the blank and positive from the stack with no layer, so the calculation doesn't show which way it moves a threshold.", "threshold_shift_of_all_cells_V": {"mean": -0.323, "standard_error": 0.074, "cells": 127, "mean_from_the_stack_with_no_layer": 0.088}, "r2SCAN": {"vacuum_step_hafnia_less_silica_eV": -0.274, "slab_gap_eV": 3.018, "highest_filled_state_shares": {"O": 0.95, "Si": 0.0, "Hf": 0.05, "Ge": 0.0}, "lowest_empty_state_shares": {"O": 0.61, "Si": 0.04, "Hf": 0.03, "Ge": 0.32}, "threshold_shift_V": -1.673, "largest_force_left_eV_per_angstrom": 0.1, "dopants": {"Ge": {"effective_coordination_number": 4.02, "oxygen_bond_angstrom": 1.755, "share_of_its_oxygens_on_Si": 0.33, "share_of_its_oxygens_on_Hf": 0.39}}, "Si_O_Si_bridges": 42, "oxygens_on_one_Si": 12, "O_O_bonds": 0}, "structure_from_the_learned_potentials": {"cell_angstrom": [10.5, 10.5, 30.0], "elements": "O O O O O Si O Si O O O O Si O Si O Si O Si O O O O Si O Si Si Si O Si O O O Si O Si Si O Si Si O O Si O O Si O Si O O O O O O O Si Si O O O O Si O O O O O O Si O O Si O O O O Hf O Hf Hf Hf Hf O O O O O O O Hf O O O O O O Hf O Hf Hf O O O O O O Hf O O O O Hf O Hf O O O Hf O Hf O O O O Hf O O O O O Hf Hf Hf O O Hf Hf O O Hf O Hf Hf Hf O O Ge O Ge O O O Ge O Ge O O O O O O O Ge Ge Ge O Ge O Ge O O O O O Ge Ge O Ge O O", "tags": "111010001010100110011111111010010001111111010010001100111010000001000010112111222221212221211121221211112122112121212222221122122212111112112112111111111111111111111111111111111111", "positions_angstrom": [[3.418, 2.181, 9.404], [2.296, 7.645, 9.63], [5.013, 7.021, 11.043], [7.817, 4.798, 7.858], [8.402, 6.791, 15.641], [1.522, 1.25, 6.107], [5.402, 3.393, 7.601], [4.64, 0.647, 6.238], [7.68, 3.512, 13.548], [2.52, 8.545, 5.287], [4.713, 4.893, 9.546], [1.077, 5.396, 6.588], [4.221, 0.79, 9.21], [9.558, 6.74, 7.819], [8.636, 4.002, 6.701], [9.9, 1.022, 9.643], [4.284, 7.868, 12.224], [3.071, 0.876, 5.993], [10.462, 2.067, 8.46], [4.939, 9.336, 12.293], [2.686, 8.143, 12.076], [7.174, 6.436, 9.49], [6.739, 0.653, 12.532], [9.921, 5.704, 11.588], [1.597, 1.294, 11.106], [1.507, 8.027, 10.99], [5.231, 0.382, 11.982], [1.106, 8.886, 6.004], [6.543, 4.903, 11.502], [4.436, 5.568, 5.606], [0.708, 10.421, 5.544], [0.86, 3.115, 9.418], [4.964, 9.688, 5.604], [10.241, 6.297, 6.399], [1.336, 2.779, 5.501], [10.092, 0.811, 14.086], [5.215, 6.459, 14.866], [1.897, 5.961, 13.953], [6.431, 4.465, 13.05], [0.237, 0.425, 10.98], [4.439, 7.13, 13.64], [9.415, 5.299, 10.099], [2.011, 4.146, 6.134], [0.621, 9.372, 10.749], [1.316, 8.785, 7.631], [4.153, 4.334, 8.085], [0.138, 4.392, 12.251], [5.995, 3.208, 6.076], [0.04, 7.7, 5.621], [4.352, 5.691, 7.226], [0.504, 6.865, 11.403], [10.068, 0.508, 12.474], [7.597, 3.036, 5.971], [9.241, 5.176, 5.732], [3.098, 10.123, 9.293], [2.11, 2.6, 10.293], [5.87, 5.823, 10.309], [9.753, 3.099, 7.442], [4.23, 5.529, 15.764], [5.626, 4.54, 5.212], [3.855, 8.33, 7.526], [4.02, 8.399, 5.896], [4.667, 7.1, 5.16], [5.421, 1.825, 5.472], [1.115, 1.322, 7.652], [5.291, 0.656, 10.396], [2.792, 3.655, 7.487], [5.012, 0.698, 7.822], [2.661, 8.774, 8.548], [3.067, 4.83, 5.092], [5.782, 0.066, 14.947], [8.626, 5.834, 8.787], [0.378, 5.232, 18.497], [3.563, 1.744, 18.856], [2.179, 2.019, 24.907], [5.444, 3.113, 20.721], [4.528, 8.099, 19.739], [0.423, 7.065, 20.083], [7.428, 8.417, 24.48], [2.177, 5.831, 23.385], [0.428, 8.418, 24.483], [0.429, 3.167, 24.482], [7.429, 6.944, 23.092], [7.58, 1.94, 19.778], [0.428, 9.669, 22.898], [0.778, 0.179, 14.985], [0.429, 1.696, 23.092], [5.679, 7.272, 24.906], [0.429, 4.418, 22.9], [4.073, 4.668, 20.491], [9.176, 9.711, 24.853], [3.405, 6.524, 18.926], [0.763, 6.835, 16.524], [6.102, 7.457, 18.496], [9.177, 2.019, 24.906], [1.022, 1.684, 18.514], [3.929, 8.417, 24.483], [7.427, 1.694, 23.092], [7.664, 3.691, 20.804], [5.678, 5.83, 23.384], [2.476, 8.498, 14.97], [2.154, 3.771, 19.958], [5.632, 5.811, 21.072], [8.785, 8.224, 20.741], [2.178, 7.27, 24.908], [9.232, 0.304, 21.243], [5.677, 0.581, 23.382], [9.178, 7.27, 24.908], [5.793, 0.447, 21.272], [4.376, 9.966, 19.188], [3.926, 4.417, 22.901], [0.241, 8.936, 20.938], [7.428, 9.668, 22.896], [1.626, 7.243, 18.498], [3.926, 9.667, 22.899], [6.047, 1.113, 17.408], [2.176, 9.712, 24.856], [2.177, 0.582, 23.383], [0.428, 6.945, 23.093], [9.178, 0.582, 23.381], [5.678, 2.021, 24.907], [5.677, 4.462, 24.858], [7.154, 10.055, 18.997], [8.985, 5.556, 21.246], [7.428, 3.166, 24.483], [3.928, 1.695, 23.093], [2.437, 3.728, 16.953], [3.928, 6.943, 23.096], [7.426, 4.418, 22.899], [2.175, 4.462, 24.859], [7.465, 6.707, 20.062], [9.178, 5.831, 23.383], [7.441, 9.762, 20.904], [9.75, 3.207, 20.386], [10.333, 8.039, 14.091], [2.322, 0.053, 19.33], [5.526, 1.411, 19.583], [9.178, 4.46, 24.856], [1.941, 0.397, 21.19], [9.665, 1.386, 19.466], [5.678, 9.712, 24.856], [0.462, 4.981, 20.612], [9.598, 5.562, 16.993], [3.928, 3.166, 24.484], [1.907, 9.23, 17.523], [8.617, 0.425, 14.666], [8.88, 3.571, 14.815], [8.457, 6.885, 18.076], [4.167, 4.152, 16.811], [6.143, 8.203, 20.9], [0.17, 10.006, 19.324], [8.996, 1.146, 17.569], [8.705, 7.371, 13.993], [2.291, 5.663, 21.33], [7.607, 0.171, 17.448], [4.632, 4.184, 18.478], [6.444, 5.653, 14.159], [4.917, 2.894, 15.797], [4.059, 1.287, 12.687], [5.818, 7.56, 15.858], [2.261, 3.192, 13.983], [8.486, 3.926, 16.462], [3.543, 2.954, 12.796], [7.159, 7.625, 16.998], [2.071, 9.916, 15.904], [4.981, 3.786, 13.211], [2.26, 2.903, 18.476], [10.201, 4.854, 14.892], [4.955, 1.169, 15.996], [3.307, 0.631, 16.118], [7.514, 8.565, 13.529], [10.127, 2.426, 14.333], [7.431, 4.837, 19.325], [2.751, 3.628, 11.377], [1.229, 7.288, 14.858], [1.05, 4.437, 13.752], [8.773, 6.242, 12.634], [7.194, 10.232, 13.948], [2.352, 8.572, 20.019], [7.746, 9.231, 16.504]]}, "structure_after_r2SCAN": {"cell_angstrom": [10.5, 10.5, 30.0], "elements": "O O O O O Si O Si O O O O Si O Si O Si O Si O O O O Si O Si Si Si O Si O O O Si O Si Si O Si Si O O Si O O Si O Si O O O O O O O Si Si O O O O Si O O O O O O Si O O Si O O O O Hf O Hf Hf Hf Hf O O O O O O O Hf O O O O O O Hf O Hf Hf O O O O O O Hf O O O O Hf O Hf O O O Hf O Hf O O O O Hf O O O O O Hf Hf Hf O O Hf Hf O O Hf O Hf Hf Hf O O Ge O Ge O O O Ge O Ge O O O O O O O Ge Ge Ge O Ge O Ge O O O O O Ge Ge O Ge O O", "tags": "111010001010100110011111111010010001111111010010001100111010000001000010112111222221212221211121221211112122112121212222221122122212111112112112111111111111111111111111111111111111", "positions_angstrom": [[3.396, 2.176, 9.388], [2.297, 7.622, 9.597], [5.008, 7.045, 10.955], [7.817, 4.798, 7.858], [8.399, 6.777, 15.516], [1.522, 1.25, 6.107], [5.402, 3.393, 7.601], [4.64, 0.647, 6.238], [7.689, 3.48, 13.441], [2.52, 8.545, 5.287], [4.712, 4.889, 9.536], [1.077, 5.396, 6.588], [4.211, 0.795, 9.203], [9.558, 6.74, 7.819], [8.636, 4.002, 6.701], [9.884, 1.014, 9.609], [4.267, 7.864, 12.149], [3.071, 0.876, 5.993], [10.462, 2.067, 8.46], [4.908, 9.333, 12.226], [2.668, 8.128, 12.022], [7.185, 6.464, 9.456], [6.737, 0.628, 12.477], [9.928, 5.657, 11.535], [1.57, 1.274, 11.078], [1.487, 8.004, 10.946], [5.225, 0.376, 11.952], [1.106, 8.886, 6.004], [6.571, 4.91, 11.423], [4.436, 5.568, 5.606], [0.708, 10.421, 5.544], [0.851, 3.117, 9.408], [4.964, 9.688, 5.604], [10.241, 6.297, 6.399], [1.336, 2.779, 5.501], [10.044, 0.786, 14.016], [5.209, 6.416, 14.757], [1.88, 5.936, 13.837], [6.451, 4.444, 12.961], [0.212, 0.401, 10.94], [4.44, 7.088, 13.532], [9.407, 5.239, 10.059], [2.011, 4.146, 6.134], [0.609, 9.352, 10.697], [1.316, 8.785, 7.631], [4.153, 4.334, 8.085], [0.152, 4.35, 12.18], [5.995, 3.208, 6.076], [0.04, 7.7, 5.621], [4.352, 5.691, 7.226], [0.485, 6.835, 11.321], [10.014, 0.477, 12.408], [7.597, 3.036, 5.971], [9.241, 5.176, 5.732], [3.099, 10.117, 9.295], [2.091, 2.589, 10.286], [5.875, 5.839, 10.266], [9.753, 3.099, 7.442], [4.201, 5.47, 15.596], [5.626, 4.54, 5.212], [3.855, 8.33, 7.526], [4.02, 8.399, 5.896], [4.667, 7.1, 5.16], [5.421, 1.825, 5.472], [1.115, 1.322, 7.652], [5.287, 0.676, 10.374], [2.792, 3.655, 7.487], [5.012, 0.698, 7.822], [2.661, 8.774, 8.548], [3.067, 4.83, 5.092], [5.705, -0.022, 14.814], [8.626, 5.834, 8.787], [0.364, 5.201, 18.341], [3.523, 1.71, 18.681], [2.128, 1.993, 24.732], [5.413, 3.103, 20.551], [4.491, 8.081, 19.607], [0.39, 7.031, 19.927], [7.378, 8.39, 24.305], [2.126, 5.804, 23.21], [0.377, 8.392, 24.308], [0.378, 3.14, 24.308], [7.378, 6.917, 22.917], [7.543, 1.942, 19.565], [0.377, 9.642, 22.723], [0.727, 0.134, 14.889], [0.378, 1.669, 22.918], [5.629, 7.246, 24.732], [0.378, 4.392, 22.725], [4.025, 4.648, 20.33], [9.125, 9.684, 24.679], [3.393, 6.484, 18.774], [0.744, 6.807, 16.382], [6.077, 7.458, 18.362], [9.126, 1.993, 24.731], [0.98, 1.656, 18.326], [3.878, 8.39, 24.309], [7.376, 1.668, 22.917], [7.627, 3.667, 20.632], [5.627, 5.804, 23.21], [2.468, 8.488, 14.821], [2.117, 3.738, 19.788], [5.565, 5.807, 20.905], [8.751, 8.207, 20.579], [2.127, 7.244, 24.734], [9.187, 0.298, 21.062], [5.626, 0.555, 23.207], [9.127, 7.244, 24.733], [5.763, 0.442, 21.087], [4.343, 9.931, 19.023], [3.875, 4.39, 22.726], [0.207, 8.913, 20.765], [7.377, 9.641, 22.722], [1.615, 7.197, 18.359], [3.875, 9.64, 22.724], [6.03, 1.098, 17.234], [2.125, 9.685, 24.682], [2.127, 0.555, 23.208], [0.378, 6.918, 22.918], [9.127, 0.556, 23.206], [5.627, 1.994, 24.732], [5.627, 4.436, 24.684], [7.167, 10.037, 18.824], [8.94, 5.527, 21.073], [7.377, 3.14, 24.308], [3.878, 1.668, 22.919], [2.397, 3.688, 16.774], [3.877, 6.917, 22.921], [7.375, 4.391, 22.724], [2.124, 4.435, 24.685], [7.434, 6.693, 19.94], [9.128, 5.805, 23.209], [7.403, 9.748, 20.738], [9.719, 3.18, 20.208], [10.335, 8.022, 13.949], [2.282, 0.028, 19.158], [5.497, 1.415, 19.413], [9.127, 4.434, 24.681], [1.878, 0.362, 21.005], [9.624, 1.363, 19.289], [5.628, 9.686, 24.681], [0.426, 4.949, 20.464], [9.567, 5.553, 16.881], [3.877, 3.14, 24.309], [1.885, 9.178, 17.378], [8.561, 0.438, 14.59], [8.866, 3.536, 14.732], [8.442, 6.89, 17.948], [4.129, 4.093, 16.64], [6.11, 8.191, 20.752], [0.126, 9.973, 19.144], [8.978, 1.141, 17.371], [8.707, 7.354, 13.886], [2.251, 5.634, 21.159], [7.594, 0.163, 17.274], [4.6, 4.117, 18.299], [6.455, 5.622, 14.072], [4.853, 2.834, 15.599], [4.052, 1.277, 12.659], [5.801, 7.515, 15.746], [2.262, 3.171, 13.942], [8.44, 3.913, 16.36], [3.546, 2.942, 12.767], [7.134, 7.616, 16.887], [2.041, 9.881, 15.778], [4.989, 3.792, 13.073], [2.221, 2.872, 18.304], [10.188, 4.814, 14.806], [4.909, 1.117, 15.854], [3.257, 0.608, 15.995], [7.529, 8.546, 13.389], [10.112, 2.399, 14.248], [7.382, 4.83, 19.17], [2.736, 3.614, 11.356], [1.223, 7.274, 14.732], [1.045, 4.403, 13.694], [8.773, 6.194, 12.558], [7.168, 10.178, 13.884], [2.314, 8.538, 19.855], [7.698, 9.213, 16.334]]}, "run_times": ["melt and quench of 2 cells with the learned potential PET-MAD, 64 runs (180 atoms): 3,212 to 9,440 s each on 4 vCPUs (AMD EPYC, Intel Xeon).", "r²SCAN relaxation, 128 runs (180 atoms): 86 to 940 s each on 16 vCPUs (AMD EPYC, Intel Xeon).", "HSE06 single point, 4 runs (180 atoms): 495 to 1,134 s each on 16 vCPUs (AMD EPYC)."]}